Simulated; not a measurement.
{"formula": "Ir2Cu", "space_group": "P-3m1", "property": "Bader charges", "method": {"name": "r²SCAN, with Bader's analysis of the density", "program": "our DFT code", "known_error": "In our tests on over 100 crystals, our DFT code's and VASP's mean charges of an element differed by 0.01 e in the median, and by about 0.3 e at most, in perchlorates, where our DFT code's match a calculation with all the electrons."}, "notes": ["A Bader charge is not an oxidation state: in a salt it's usually smaller, and in an alloy it also counts how the atoms share the space.", "Our own script averages the atoms' charges, and gives any maximum of the density on a bond between two like atoms of a non-metal or metalloid to those atoms.", "Electrons between the atoms, as in an electride, count as an atom's unless the density has a maximum there.", "The values leave out spin–orbit coupling."], "values": {"mean_charges_e": {"Ir": -0.13, "Cu": 0.27}, "mean_basin_volumes_Å3": {"Ir": 14.9, "Cu": 10.7}}, "structure": {"cell": {"a": 2.693, "c": 6.442}, "sites": [["Ir", "2d", "1/3", "2/3", 0.3303], ["Cu", "1a", 0, 0, 0]], "relaxed_in": "r²SCAN", "starting_structure": "a calculated one from the Alexandria database"}, "ground_state": {"method": "r²SCAN", "program": "our DFT code", "energy_above_hull_meV_per_atom": 63, "magnetic_order": "none"}, "run_times": {"this_property": ["Our DFT code, r²SCAN single point with Bader charges (3 atoms, 6,468 k-points): 18 s on 4 vCPUs (Intel Xeon)."]}}